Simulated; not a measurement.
{"formula": "Ba2InGa", "space_group": "P4/mmm", "property": "relaxed structure and formation energy", "method": {"name": "r²SCAN", "program": "dft", "known_error": "On alloys and other crystals with few anions or none in our tests, it missed measured formation enthalpies by 0.05 eV per atom and volumes by 1.5% on average. Its competing phases and elements may have used any of our builds. Put on one zero, their energies agreed within 0.13 meV per atom in nine of ten, but about one magnetic run in fifty ended in another state."}, "notes": ["A learned potential took the relaxation's first steps, and DFT finished it. No distortion of lower symmetry was looked for, except any that an order of spins or orbitals brings, so the crystal may be unstable against one.", "The hull is built from a list of measured and predicted phases of these elements, in the same method. Most of those were relaxed by a learned potential and then loosely by DFT, which in a few left the potential's cell as it was.", "The formation energy is relative to bcc Ba, tetragonal In and α-Ga.", "Our list of phases has no other structure of this formula, so none was compared.", "r²SCAN can give a metal moments that are too large, or that the real one lacks, and can choose the wrong order."], "caution": "Some of these results are doubtful; see the notes after them.", "structure": {"cell": {"a": 4.192, "c": 8.416}, "sites": [["Ba", "2g", 0, 0, 0.2612], ["In", "1c", 0.5, 0.5, 0], ["Ga", "1d", 0.5, 0.5, 0.5]], "relaxed_in": "r²SCAN", "before_relaxation": {"source": "a calculated one from the Alexandria database", "space_group": "P4/mmm", "cell": {"a": 4.177, "c": 8.44}, "sites": [["Ba", "2g", 0, 0, 0.2634], ["In", "1c", 0.5, 0.5, 0], ["Ga", "1d", 0.5, 0.5, 0.5]]}}, "values": {"formation_energy_eV_per_atom": -0.444, "energy_above_hull_meV_per_atom": 89, "cohesive_energy_eV_per_atom": 2.77, "band_gap_eV": 0.0, "states_at_fermi_level_per_eV_per_atom": 0.07, "unenhanced_sommerfeld_coefficient_mJ_per_K2_per_mol_of_atoms": 0.16, "density_g_per_cm3": 5.16, "volume_Å3_per_atom": 36.98, "magnetic_order": "antiferromagnetic", "kind_of_order_is_decided_in_this_method": true, "net_moment_μB_per_formula_unit": 0.0, "dimensions_of_bonding": 3, "is_polar": false, "nearest_neighbours_Å": {"Ba–Ga": 3.58, "Ba–In": 3.69}, "neighbours": {"Ba": "4 Ga at 3.58 Å, 4 In at 3.69 Å and 5 Ba (1 at 4.02 and 4 at 4.19 Å)", "In": "8 Ba at 3.69 Å", "Ga": "8 Ba at 3.58 Å [cube]"}, "lowest_mixture_of_other_formulas": [{"formula": "BaIn", "space_group": "Cmcm", "share_of_atoms": 0.5, "formation_energy_eV_per_atom": -0.579, "structure_is_from": "the Materials Project"}, {"formula": "Ba8Ga7", "space_group": "P2_13", "share_of_atoms": 0.288, "formation_energy_eV_per_atom": -0.468, "structure_is_from": "the Materials Project"}, {"formula": "Ba5Ga6", "space_group": "P6_3/mcm", "share_of_atoms": 0.211, "formation_energy_eV_per_atom": -0.515, "structure_is_from": "the Materials Project"}], "energy_above_that_mixture_meV_per_atom": 89}, "notes_on_the_results": {"notes": ["The states at the Fermi level are averaged over about 0.1 eV. Its bands overlap so little that this average may be what gives it most of them, so they and the Sommerfeld coefficient are only rough.", "Any gap is under 0.05 eV, as the valence and conduction bands touch or nearly do."]}, "run_times": {"relaxation_and_ground_state": ["The learned potential PET-MAD, first guess at the structure, which DFT may not use (4 atoms): 12 s on 4 vCPUs (AMD EPYC).", "r²SCAN single point, 12 runs: from 8 s (4 atoms, 216 k-points, light settings) to 30 s (8 atoms, 144 k-points, spin-polarised, light settings) on 4 vCPUs, summing to 3.4 min.", "r²SCAN relaxation, 2 runs (4 atoms, 294 k-points, 5 steps): 17 to 20 s each on 4 vCPUs (Intel Xeon).", "r²SCAN relaxation, 3 runs: from 12 s (8 atoms, 150 k-points, spin-polarised, 5 steps) to 19 s (8 atoms, 294 k-points, spin-polarised, 4 steps) on 16 vCPUs (Intel Xeon), summing to 47 s.", "r²SCAN relaxation, 2 runs (8 atoms, spin-polarised): 1.7 min (150 k-points, 5 steps) and 4.7 min (294 k-points, 4 steps) on 16 vCPUs.", "r²SCAN single point (8 atoms, 294 k-points, spin-polarised): 2.0 min on 16 vCPUs (Intel Xeon).", "r²SCAN single point with band energies, 4 runs (8 atoms, 294 k-points, spin-polarised): from 6 s (bands at 38 k-points) to 23 s (bands at 42 k-points) on 16 vCPUs, summing to 51 s.", "Together these used 3.0 vCPU-hours."]}}